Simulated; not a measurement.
{"formula": "Li2PbSnCl8", "space_group": "P-1", "property": "Bader charges", "method": {"name": "r²SCAN+rVV10, with Bader's analysis of the density", "program": "our DFT code", "known_error": "In our tests on over 100 crystals, our DFT code's and VASP's mean charges of an element differed by 0.01 e in the median, and by about 0.3 e at most, in perchlorates, where our DFT code's match a calculation with all the electrons."}, "notes": ["Sites are numbered by element in the order of the structure's list, and are given only where an element's atoms differ by 0.05 e or more.", "A Bader charge is not an oxidation state: in a salt it's usually smaller, and in an alloy it also counts how the atoms share the space.", "Our own script averages the atoms' charges, and gives any maximum of the density on a bond between two like atoms of a non-metal or metalloid to those atoms.", "The values leave out spin–orbit coupling.", "The remaining notes are on the crystal's structure and ground state.", "Without spin–orbit coupling, the gap in r²SCAN+rVV10 of a halide of Tl or Pb is typically about 10% too narrow."], "structure": {"cell": {"a": 6.233, "b": 6.412, "c": 8.222, "alpha": 69.7, "beta": 90.24, "gamma": 79.47}, "sites": [["Li", "2i", 0.468, 0.3359, 0.1865], ["Pb", "1a", 0, 0, 0], ["Sn", "1b", 0, 0, 0.5], ["Cl", "2i", 0.0903, 0.2707, 0.2145], ["Cl", "2i", 0.1405, 0.2166, 0.6534], ["Cl", "2i", 0.3556, 0.762, 0.531], ["Cl", "2i", 0.4264, 0.73, 0.0665]], "relaxed_in": "r²SCAN+rVV10", "starting_structure": "a calculated one from the Alexandria database"}, "values": {"mean_charges_e": {"Li": 0.9, "Pb": 1.36, "Sn": 2.14, "Cl": -0.66}, "charges_of_unlike_sites_e": {"Cl1": -0.67, "Cl2": -0.58, "Cl3": -0.62, "Cl4": -0.79}, "mean_basin_volumes_Å3": {"Li": 3.8, "Pb": 24.7, "Sn": 12.5, "Cl": 32.1}}, "ground_state": {"method": "r²SCAN+rVV10", "program": "our DFT code", "energy_above_hull_meV_per_atom": 64, "magnetic_order": "none"}, "run_times": {"this_property": ["Our DFT code, r²SCAN+rVV10 single point with Bader charges (12 atoms, 144 k-points): 20 s on 16 vCPUs (Intel Xeon)."]}}